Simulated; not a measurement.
{"formula": "Yb2NCl3", "space_group": "P-1", "property": "magnetic ground state among collinear orders", "method": {"name": "r²SCAN", "program": "dft", "known_error": "On compounds of Ce, Yb and the actinides in our tests, it told rightly whether a magnet has a net moment or is an antiferromagnet in 29 of 41, and gave moments to 30 of 43 that have no magnetic order. Its competing phases and elements may have used any of our builds. Put on one zero, their energies agreed within 0.13 meV per atom in nine of ten, but about one magnetic run in fifty ended in another state."}, "notes": ["The moments are spins alone, and a site's is that within a sphere whose radius is about 0.4 of its atom's shortest bond.", "A label such as Yb1 counts that element's sites, in the structure's order.", "The values with spin–orbit coupling rest on a further run, with no atom moved and the spins started along c. All the others leave it out.", "r²SCAN binds trivalent Yb too weakly, by about 0.6 eV for each Yb atom beyond its usual error, and divalent YbCl₂ by 0.4, in our tests against measurement. It also puts Yb's filled 4f levels too high, which narrows the gap of a compound of divalent Yb or closes it.", "Beside the open 4f shell of trivalent Ce, Eu or Yb, the gap in r²SCAN usually opens at the 4f levels, and was 4 to 8 times too narrow in our tests on five oxides.", "With spin–orbit coupling a gap in r²SCAN is usually too narrow, so it needn't be nearer the real one than the gap without."], "caution": "Some of these results are doubtful; see the notes after them.", "structure": {"cell": {"a": 4.061, "b": 8.223, "c": 9.006, "alpha": 107.05, "beta": 97.76, "gamma": 103.01}, "sites": [["Yb", "2i", 0.1776, 0.2893, 0.075], ["Yb", "2i", 0.3012, 0.9689, 0.7179], ["N", "2i", 0.0391, 0.9941, 0.9265], ["Cl", "2i", 0.2199, 0.6259, 0.7152], ["Cl", "2i", 0.3073, 0.1618, 0.4891], ["Cl", "2i", 0.3594, 0.6723, 0.1229]], "relaxed_in": "r²SCAN", "starting_structure": "a calculated one from the Alexandria database"}, "values": {"magnetic_order": "ferromagnetic", "kind_of_order_is_decided_in_this_method": false, "net_moment_μB_per_formula_unit": 1.0, "magnetisation_T": 0.085, "site_moments_μB": {"Yb1": 0.33, "Yb2": 0.29, "N": 0.17}, "with_spin_orbit": {"sizes_of_spin_moments_μB": {"Yb": 0.25, "N": 0.14}, "net_spin_moment_μB_per_formula_unit": 0.81}, "without_it_on_the_same_k_points": {"sizes_of_spin_moments_μB": {"Yb": 0.31, "N": 0.17}, "net_spin_moment_μB_per_formula_unit": 1.0}, "list_of_orders": [{"order": "parallel spins", "energy_meV_per_magnetic_atom": 0}, {"order": "spins opposed in none of the Yb1–Yb1 pairs at 4.06 Å, none at 4.38 Å, none at 4.51 Å and all at 7.24 Å", "energy_meV_per_magnetic_atom": 0.1}, {"order": "spins opposed in none of the Yb1–Yb1 pairs at 4.06 Å, none at 4.38 Å, all at 4.51 Å and all at 7.24 Å", "energy_meV_per_magnetic_atom": 0.3}, {"order": "spins opposed in none of the Yb1–Yb1 pairs at 4.06 Å, none at 4.38 Å, all at 4.51 Å and none at 7.24 Å", "energy_meV_per_magnetic_atom": 0.3}, {"order": "spins opposed in all of the Yb1–Yb1 pairs at 4.06 Å, all at 4.38 Å, half at 4.51 Å and all at 7.24 Å", "energy_meV_per_magnetic_atom": 24}]}, "ground_state": {"method": "r²SCAN", "program": "dft", "energy_above_hull_meV_per_atom": 115}, "notes_on_the_results": {"notes": ["By their coarse meshes of k-points, the list's energies can be several meV off.", "The magnetic order is undecided, since the lowest states are too close to rank with confidence. One of them has opposed spins and no net moment, and the values are for another. The pairs that N or Cl bridges at over 140° are Yb–N–Yb at 4.38 Å (145°); and Yb–Cl–Yb at 5.62 Å (156°).", "This is the lowest state found from 23 collinear starts. The list's distances and energies, per Yb, are from rougher runs with fewer k-points, on the structure relaxed from parallel spins. With the full k-points, and relaxed only where that promised a gain, the best other state lies 0.1 meV per Yb higher. The list leaves out further states, from +1.6 up."]}}